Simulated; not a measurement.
{"material": "amorphous SiO₂/largely crystalline HfO₂ with an oxide layer of 75% Zr and 25% Nd", "family": "dipole layers between amorphous silica and largely crystalline hafnia", "design": {"dopant": "Zr", "codopant": "Nd", "share": 25}, "added_cations_1e14_per_cm2": {"Nd": 1.81, "Zr": 5.44}, "method": "Learned potentials made this structure. NEP89 quenched the two films, and PET-MAD relaxed them, and then, with every mass set to 25 u, melted the middle of the stack at 5000 K, held it at 3200 K for 4.5 ps, cooled it to 1400 K in 9 ps and then to 100 K, and relaxed it. r²SCAN in our DFT code at 500 eV (PAW, Γ point, dipole correction) then relaxed it for up to 12 steps, towards 0.12 eV/Å. Atoms tagged 0 stayed where the potentials put them, and those tagged 2 moved as one body. The undoped stacks' and crystalline oxides' values were calculated beforehand in our DFT code, with the same PAW files. A threshold shift is the vacuum step of a blank, which is the same stack with a layer of HfO₂, less this stack's. The learned potential is poor for open 4f shells, so it melted La in place of Nd, and only the DFT relaxation tells the two apart. There Nd is trivalent, with its 4f electrons held in the core, so their levels are left out of the gap.", "check_against_measurements": "This method missed its check: for six elements, differences between mean shifts were 0.32 V off, where 0.25 was allowed and predicting no change gives 0.44. That supports a large change's direction, and not its size. The other quantities are unchecked. No measured shift was compared for Nd. No measured shift was compared for Zr.", "limits": "There is no silicon channel, gate metal or fixed charge, and the layer was put at the interface by hand. The potentials have no explicit long-range electrostatics. PET-MAD's energies favour large dipoles more than r²SCAN's do, so it probably exaggerates differences between layers. The slab's free faces can set its gap. The melt's height is fixed by an assumed volume for each oxide, which the added thickness mostly repeats.", "note": "This is one small glass. Its step scatters from glass to glass by 0.6 to 1.2 V, depending on the layer, so only the mean of many is a prediction. A state's shares are as our DFT code divides it among the atoms, and another division would give other shares.", "caution": "Some of these results are doubtful; see the notes after them.", "zero_of_the_shifts": "The blank only adds HfO₂ to HfO₂, which should shift nothing, yet its vacuum step lies 0.26 ± 0.05 V from that of the stack with no layer, for an unknown cause. So the zero of these shifts is unsure by about that much, and those from the blank were mostly more negative than the measured ones. This layer's mean shift is negative from the blank and positive from the stack with no layer, so the calculation doesn't show which way it moves a threshold.", "threshold_shift_of_all_cells_V": {"mean": -0.208, "standard_error": 0.073, "cells": 128, "mean_from_the_stack_with_no_layer": 0.056}, "r2SCAN": {"vacuum_step_hafnia_less_silica_eV": -1.452, "slab_gap_eV": 4.041, "highest_filled_state_shares": {"Si": 0.01, "O": 0.95, "Hf": 0.01, "Zr": 0.02, "Nd": 0.0}, "lowest_empty_state_shares": {"Si": 0.01, "O": 0.33, "Hf": 0.06, "Zr": 0.6, "Nd": 0.01}, "threshold_shift_V": -0.413, "largest_force_left_eV_per_angstrom": 0.094, "dopants": {"Nd": {"effective_coordination_number": 4.18, "oxygen_bond_angstrom": 2.346, "share_of_its_oxygens_on_Si": 0.7, "share_of_its_oxygens_on_Hf": 0.3}, "Zr": {"effective_coordination_number": 4.99, "oxygen_bond_angstrom": 2.094, "share_of_its_oxygens_on_Si": 0.48, "share_of_its_oxygens_on_Hf": 0.44}}, "Si_O_Si_bridges": 41, "oxygens_on_one_Si": 14, "O_O_bonds": 0}, "structure_from_the_learned_potentials": {"cell_angstrom": [10.5, 10.5, 29.0], "elements": "Si O O O O Si O Si O O O O O O O O Si O O O O Si Si O Si Si Si Si O O O O O O O O O Si O O O Si Si O O O Si O Si Si Si Si O O Si O O O O O O O Si Si O O Si Si O Si O O O O O O O Hf O O O O O O Hf Hf Hf Hf Hf Hf Hf O O Hf Hf Hf Hf Hf Hf Hf Hf Hf Hf O O O O O Hf O O O Hf O O Hf O O O O O O O O O O O O O Hf O O Hf O O O O O Hf O O O O O O O Zr Zr O Zr O O Zr O O O Nd O O O Zr O O O O Zr Nd", "tags": "00000110011001011111111110001000100000011011111001110100100101001111111022111212111212111222212111111221221221112122111222122212221122221112211211111111111111111111111", "positions_angstrom": [[9.438, 1.567, 7.205], [3.667, 6.087, 7.365], [10.252, 8.343, 5.585], [7.912, 2.169, 7.358], [0.241, 3.894, 8.486], [10.101, 9.113, 11.769], [3.281, 3.496, 10.831], [0.986, 3.529, 7.113], [6.335, 0.138, 7.12], [6.092, 7.851, 11.919], [5.738, 9.6, 9.927], [3.45, 8.221, 8.888], [4.907, 9.695, 5.228], [1.321, 1.878, 10.572], [9.073, 8.654, 8.084], [1.35, 4.415, 12.365], [2.744, 6.476, 15.364], [5.723, 0.956, 11.785], [1.562, 5.51, 9.995], [3.046, 1.345, 12.505], [0.95, 9.09, 12.691], [6.193, 8.088, 10.284], [10.214, 4.301, 12.345], [3.62, 5.782, 11.877], [0.008, 5.146, 9.513], [6.342, 1.71, 7.475], [2.511, 9.424, 8.298], [1.383, 8.343, 5.788], [8.428, 10.381, 16.061], [2.467, 2.821, 7.236], [5.47, 8.047, 7.168], [5.261, 2.635, 6.659], [7.106, 7.145, 14.138], [9.355, 0.16, 6.425], [1.267, 4.969, 6.439], [10.402, 2.577, 6.349], [9.43, 6.233, 8.825], [3.481, 10.419, 5.64], [10.253, 1.352, 8.599], [1.597, 10.12, 9.404], [5.433, 6.869, 9.486], [2.72, 5.62, 6.118], [2.866, 1.933, 11.006], [9.677, 2.751, 12.279], [6.074, 1.664, 9.104], [3.39, 9.673, 14.212], [2.449, 4.865, 11.24], [7.583, 8.795, 5.84], [6.082, 9.27, 6.304], [5.389, 0.688, 10.212], [1.875, 8.952, 14.022], [9.179, 7.715, 9.373], [2.229, 6.995, 5.354], [9.979, 0.022, 10.948], [9.071, 9.065, 6.496], [2.196, 9.582, 5.07], [9.692, 0.42, 13.789], [1.453, 8.596, 7.394], [3.56, 4.339, 5.452], [7.735, 7.839, 10.039], [3.37, 10.364, 7.28], [10.274, 8.048, 10.521], [4.518, 7.212, 8.177], [3.714, 2.834, 6.139], [9.717, 4.834, 10.892], [9.642, 5.004, 13.672], [9.328, 1.974, 13.63], [7.217, 8.373, 13.06], [4.212, 5.742, 15.068], [0.482, 0.702, 9.871], [3.798, 0.992, 10.049], [3.457, 1.497, 5.209], [0.274, 9.843, 21.904], [3.778, 2.069, 22.112], [5.438, 8.298, 16.502], [9.012, 0.713, 19.906], [1.975, 0.751, 19.851], [7.277, 0.596, 23.493], [5.353, 3.464, 20.275], [7.272, 9.842, 21.906], [3.688, 3.547, 18.186], [5.51, 5.996, 20.127], [2.034, 3.442, 20.182], [5.524, 7.003, 23.924], [7.283, 4.98, 19.869], [3.776, 0.595, 23.491], [8.975, 2.289, 18.612], [7.263, 10.102, 19.735], [2.012, 7.419, 18.524], [2.025, 8.434, 22.388], [9.025, 3.187, 22.408], [9.023, 4.561, 23.877], [2.026, 1.746, 23.928], [9.078, 7.427, 18.444], [5.525, 8.433, 22.388], [0.253, 10.06, 19.74], [1.981, 2.208, 18.378], [5.483, 2.291, 18.621], [5.524, 7.421, 18.59], [3.75, 4.876, 19.822], [3.743, 10.182, 19.832], [7.274, 5.853, 23.503], [3.774, 5.854, 23.502], [8.999, 8.708, 20.195], [9.024, 7.002, 23.923], [5.523, 9.808, 23.855], [5.566, 8.706, 20.188], [2.023, 4.561, 23.877], [5.526, 3.185, 22.409], [3.833, 6.284, 18.31], [7.202, 6.306, 18.272], [0.23, 0.936, 17.924], [0.274, 5.852, 23.501], [3.835, 0.865, 18.034], [3.773, 4.593, 21.923], [0.276, 0.596, 23.491], [8.754, 2.583, 16.617], [5.506, 0.742, 20.031], [7.353, 8.812, 18.155], [0.274, 4.594, 21.922], [5.524, 4.561, 23.877], [7.275, 4.595, 21.922], [2.023, 8.712, 20.226], [0.275, 2.071, 22.113], [9.028, 9.806, 23.856], [2.024, 7.002, 23.922], [1.161, 9.67, 15.319], [3.775, 7.317, 22.106], [0.274, 7.316, 22.105], [9.025, 8.432, 22.388], [9.082, 5.988, 19.947], [0.267, 3.481, 18.236], [2.027, 3.185, 22.408], [9.026, 1.745, 23.93], [7.274, 7.316, 22.105], [7.277, 2.071, 22.114], [2.003, 6.004, 20.03], [9.14, 3.476, 20.29], [0.309, 4.838, 19.79], [5.528, 1.746, 23.93], [2.026, 9.808, 23.857], [0.304, 8.696, 18.284], [3.723, 8.857, 18.33], [3.77, 9.842, 21.903], [2.304, 2.284, 16.317], [7.256, 3.482, 18.605], [7.113, 1.626, 15.923], [4.685, 0.929, 13.506], [5.611, 2.898, 16.599], [7.406, 8.586, 15.864], [2.156, 7.329, 14.094], [4.557, 2.913, 14.148], [10.352, 0.621, 15.757], [5.243, 0.473, 15.574], [8.862, 7.376, 16.394], [8.714, 8.643, 12.488], [10.123, 4.673, 15.849], [1.978, 5.088, 15.77], [7.767, 2.231, 14.119], [0.324, 6.167, 18.09], [3.96, 9.644, 16.379], [2.658, 7.662, 16.478], [6.718, 9.608, 13.963], [7.122, 1.049, 18.11], [10.42, 2.493, 14.8], [3.728, 3.57, 15.886], [5.364, 5.551, 13.132]]}, "structure_after_r2SCAN": {"cell_angstrom": [10.5, 10.5, 29.0], "elements": "Si O O O O Si O Si O O O O O O O O Si O O O O Si Si O Si Si Si Si O O O O O O O O O Si O O O Si Si O O O Si O Si Si Si Si O O Si O O O O O O O Si Si O O Si Si O Si O O O O O O O Hf O O O O O O Hf Hf Hf Hf Hf Hf Hf O O Hf Hf Hf Hf Hf Hf Hf Hf Hf Hf O O O O O Hf O O O Hf O O Hf O O O O O O O O O O O O O Hf O O Hf O O O O O Hf O O O O O O O Zr Zr O Zr O O Zr O O O Nd O O O Zr O O O O Zr Nd", "tags": "00000110011001011111111110001000100000011011111001110100100101001111111022111212111212111222212111111221221221112122111222122212221122221112211211111111111111111111111", "positions_angstrom": [[9.438, 1.567, 7.205], [3.667, 6.087, 7.365], [10.252, 8.343, 5.585], [7.912, 2.169, 7.358], [0.241, 3.894, 8.486], [9.954, 9.157, 11.757], [3.167, 3.536, 10.824], [0.986, 3.529, 7.113], [6.335, 0.138, 7.12], [5.993, 7.872, 11.875], [5.667, 9.626, 9.901], [3.45, 8.221, 8.888], [4.907, 9.695, 5.228], [1.261, 1.835, 10.623], [9.073, 8.654, 8.084], [1.226, 4.401, 12.392], [2.458, 6.574, 15.294], [5.727, 1.046, 11.708], [1.477, 5.542, 10.046], [3.063, 1.374, 12.48], [0.813, 9.23, 12.658], [6.131, 8.113, 10.251], [10.089, 4.293, 12.346], [3.484, 5.818, 11.937], [-0.036, 5.128, 9.52], [6.342, 1.71, 7.475], [2.511, 9.424, 8.298], [1.383, 8.343, 5.788], [8.151, 10.698, 16.05], [2.467, 2.821, 7.236], [5.47, 8.047, 7.168], [5.261, 2.635, 6.659], [6.85, 7.312, 14.166], [9.355, 0.16, 6.425], [1.267, 4.969, 6.439], [10.402, 2.577, 6.349], [9.43, 6.233, 8.825], [3.481, 10.419, 5.64], [10.253, 1.352, 8.599], [1.577, 10.101, 9.41], [5.412, 6.855, 9.482], [2.72, 5.62, 6.118], [2.821, 1.96, 10.99], [9.547, 2.747, 12.347], [6.055, 1.692, 9.083], [3.344, 9.684, 14.063], [2.344, 4.886, 11.291], [7.583, 8.795, 5.84], [6.082, 9.27, 6.304], [5.345, 0.724, 10.169], [1.8, 9.062, 13.923], [9.132, 7.709, 9.369], [2.229, 6.995, 5.354], [9.854, 0.027, 10.88], [9.071, 9.065, 6.496], [2.196, 9.582, 5.07], [9.531, 0.426, 13.795], [1.453, 8.596, 7.394], [3.56, 4.339, 5.452], [7.672, 7.88, 9.991], [3.37, 10.364, 7.28], [10.17, 8.038, 10.571], [4.518, 7.212, 8.177], [3.714, 2.834, 6.139], [9.627, 4.767, 10.859], [9.461, 5.044, 13.616], [9.071, 1.966, 13.654], [7.044, 8.466, 13.03], [3.934, 5.838, 15.059], [0.448, 0.676, 9.871], [3.758, 1.053, 10.002], [3.457, 1.497, 5.209], [-0.099, 10.172, 21.804], [3.405, 2.398, 22.012], [5.083, 8.473, 16.407], [8.666, 1.036, 19.805], [1.602, 1.055, 19.751], [6.904, 0.926, 23.393], [4.91, 3.76, 20.204], [6.899, 10.171, 21.806], [3.317, 3.85, 18.065], [5.155, 6.301, 20.04], [1.663, 3.752, 20.078], [5.151, 7.332, 23.824], [6.928, 5.326, 19.789], [3.403, 0.924, 23.391], [8.619, 2.634, 18.515], [6.917, 10.424, 19.636], [1.645, 7.697, 18.408], [1.652, 8.763, 22.288], [8.652, 3.516, 22.308], [8.65, 4.89, 23.777], [1.653, 2.076, 23.828], [8.724, 7.739, 18.353], [5.152, 8.762, 22.288], [-0.103, 10.374, 19.634], [1.652, 2.488, 18.268], [5.106, 2.578, 18.581], [5.153, 7.708, 18.5], [3.374, 5.167, 19.724], [3.386, 10.465, 19.72], [6.901, 6.182, 23.403], [3.401, 6.183, 23.402], [8.646, 9.024, 20.085], [8.651, 7.331, 23.823], [5.15, 10.137, 23.755], [5.173, 9.017, 20.076], [1.65, 4.89, 23.777], [5.153, 3.514, 22.309], [3.475, 6.584, 18.262], [6.857, 6.62, 18.178], [-0.129, 1.242, 17.812], [-0.099, 6.182, 23.401], [3.49, 1.2, 18.029], [3.4, 4.922, 21.823], [-0.097, 0.926, 23.391], [8.217, 3.218, 16.58], [5.174, 1.033, 19.966], [6.975, 9.135, 18.06], [-0.099, 4.924, 21.822], [5.152, 4.89, 23.777], [6.902, 4.924, 21.822], [1.659, 9.022, 20.113], [-0.098, 2.4, 22.013], [8.655, 10.135, 23.756], [1.651, 7.332, 23.822], [1.223, 9.86, 15.272], [3.402, 7.646, 22.006], [-0.099, 7.645, 22.005], [8.652, 8.761, 22.288], [8.736, 6.308, 19.861], [-0.075, 3.776, 18.105], [1.654, 3.514, 22.308], [8.653, 2.074, 23.83], [6.902, 7.645, 22.005], [6.904, 2.4, 22.014], [1.619, 6.318, 19.929], [8.822, 3.784, 20.186], [-0.047, 5.138, 19.678], [5.155, 2.075, 23.83], [1.653, 10.137, 23.756], [-0.047, 9.03, 18.141], [3.332, 9.155, 18.181], [3.397, 10.171, 21.803], [2.025, 2.426, 16.21], [6.858, 3.755, 18.654], [6.825, 1.95, 15.921], [4.733, 1.031, 13.436], [5.257, 3.127, 16.574], [7.048, 8.92, 15.824], [1.959, 7.426, 13.993], [4.501, 3.057, 14.085], [10.17, 0.604, 15.741], [5.048, 0.615, 15.561], [8.535, 7.767, 16.314], [8.564, 8.708, 12.5], [9.846, 4.813, 15.809], [1.66, 5.201, 15.67], [7.476, 2.185, 14.015], [-0.056, 6.46, 17.97], [3.628, 9.833, 16.219], [2.316, 7.755, 16.395], [6.484, 9.761, 13.828], [6.806, 1.37, 18.026], [10.01, 2.5, 14.946], [3.453, 3.705, 15.753], [5.222, 5.676, 13.211]]}, "notes_on_the_results": {"known_limit": "Where our DFT code holds a lanthanide's 4f shell in the core, it uses pslibrary's PAW files with an added f projector. That projector was set by agreement with VASP, so a repeat in VASP isn't wholly independent. "}, "run_times": ["melt and quench of 2 cells with the learned potential PET-MAD, 64 runs (167 atoms): 2,151 to 5,577 s each on 4 vCPUs (AMD EPYC, Intel Xeon).", "r²SCAN relaxation in our DFT code, 128 runs (167 atoms): 138 to 775 s each on 16 vCPUs (AMD EPYC, Intel Xeon).", "HSE06 single point in our DFT code, 4 runs (167 atoms): 468 to 963 s each on 16 vCPUs (AMD EPYC, Intel Xeon)."]}